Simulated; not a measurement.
{"formula": "C16H14O5", "space_group": "P-1", "property": "orbital make-up of the electronic states", "method": {"name": "r²SCAN+rVV10, with Löwdin's projections of the states", "program": "our DFT code", "known_error": "In our tests on 61 crystals, our DFT code and VASP agreed within 0.05 eV on a centre and 1 point on a share nine times in ten, but another choice of orbitals often changes a share by 10 to 60% of itself, and typically moves a centre by 0.1 eV, or by 0.3 for an early metal's d and 0.7 for a metal's p."}, "notes": ["Our DFT code projects the states on free atoms' orbitals, made orthogonal by Löwdin's method, and our own script averages over energy, so counts and shares are approximate.", "A shell's centre is the mean energy of the middle 80% of its filled states, over all its element's atoms, and its marks are the means around their 10% and 90% points. Its count includes its share of the bonds, so a formally empty shell has one too.", "Energies are from the valence-band top, and states are counted down to −12 eV. A shell may have gaps between its marks, so its centre is a mean and needn't be a level. Weight in a distant band can pull a mark far out, and the centre too.", "The shares of the highest filled and the lowest empty state are means over any states that are degenerate with them. Those within 0.3 eV can differ, since a flatter band nearby can outweigh that state.", "The rest of the states lies in shells that aren't named, such as most elements' outer s, or in no orbital, as between the atoms."], "caution": "Some of these results are doubtful; see the notes after them.", "structure": {"cell": {"a": 5.252, "b": 11.132, "c": 11.495, "alpha": 72.7, "beta": 84.35, "gamma": 79}, "sites": [["C", "2i", 0.0165, 0.1209, 0.2278], ["C", "2i", 0.0425, 0.428, 0.7057], ["C", "2i", 0.0939, 0.3123, 0.4173], ["C", "2i", 0.1025, 0.2941, 0.7718], ["C", "2i", 0.1296, 0.2035, 0.1324], ["C", "2i", 0.1454, 0.6197, 0.5566], ["C", "2i", 0.1922, 0.6086, 0.8988], ["C", "2i", 0.1973, 0.502, 0.2686], ["C", "2i", 0.1931, 0.9941, 0.2609], ["C", "2i", 0.2134, 0.4916, 0.6172], ["C", "2i", 0.2648, 0.3732, 0.3293], ["C", "2i", 0.3018, 0.9327, 0.6087], ["C", "2i", 0.3226, 0.2127, 0.7589], ["C", "2i", 0.363, 0.0822, 0.8318], ["C", "2i", 0.3859, 0.1367, 0.0999], ["C", "2i", 0.4194, 0.0064, 0.1771], ["H", "2i", 0.0461, 0.7427, 0.1616], ["H", "2i", 0.1431, 0.2122, 0.4671], ["H", "2i", 0.183, 0.9334, 0.5358], ["H", "2i", 0.196, 0.6084, 0.804], ["H", "2i", 0.2049, 0.5116, 0.9583], ["H", "2i", 0.2271, 0.9548, 0.9585], ["H", "2i", 0.2763, 0.6692, 0.4882], ["H", "2i", 0.296, 0.0288, 0.6147], ["H", "2i", 0.3303, 0.5505, 0.2002], ["H", "2i", 0.3481, 0.6531, 0.9147], ["H", "2i", 0.4005, 0.4401, 0.5964], ["H", "2i", 0.4506, 0.321, 0.3079], ["H", "2i", 0.4805, 0.241, 0.6948], ["H", "2i", 0.5005, 0.889, 0.5926], ["O", "2i", 0.0552, 0.3238, 0.0689], ["O", "2i", 0.1502, 0.9008, 0.3446], ["O", "2i", 0.1743, 0.0465, 0.9147], ["O", "2i", 0.2201, 0.8508, 0.723], ["O", "2i", 0.4562, 0.8148, 0.9789]], "relaxed_in": "r²SCAN+rVV10", "starting_structure": "a measured one from the Crystallography Open Database"}, "values": {"filled_shells": {"C 2p": {"electrons_per_atom": 2.7, "centre_eV": -5.55, "lower_mark_eV": -9.9, "upper_mark_eV": -1.5}, "H 1s": {"electrons_per_atom": 0.7, "centre_eV": -6.15, "lower_mark_eV": -10.2, "upper_mark_eV": -3.4}, "O 2p": {"electrons_per_atom": 4.4, "centre_eV": -4.83, "lower_mark_eV": -8.7, "upper_mark_eV": -1.2}}, "shares_within_0.3_eV_of_the_valence_band_top_percent": {"C 2p": 67, "O 2p": 29, "H 1s": 2, "the rest": 2}, "shares_within_0.3_eV_of_the_conduction_band_bottom_percent": {"C 2p": 80, "O 2p": 17, "H 1s": 1, "the rest": 2}, "shares_of_the_highest_filled_state_percent": {"C 2p": 70, "O 2p": 27, "H 1s": 2, "the rest": 1}, "shares_of_the_lowest_empty_state_percent": {"C 2p": 80, "O 2p": 17, "the rest": 2}}, "ground_state": {"method": "r²SCAN+rVV10", "program": "our DFT code", "energy_above_hull_meV_per_atom": 265, "magnetic_order": "none"}, "notes_on_the_results": {"notes": ["What a shell has below the lowest energy that is counted, as in the 2s bands of N, O and F, is left out, so its count can be short. That limit may run through a band here, so the marks and centres of H 1s may depend on it.", "The remaining notes are on the crystal's structure and ground state.", "In our tests on crystals of molecules, so narrow a gap in r²SCAN+rVV10 was typically 25 to 40% narrower than HSE06's, which may itself be too narrow."]}, "run_times": {"this_property": ["Our DFT code, r²SCAN+rVV10 single point with density of states (70 atoms, 45 k-points, 330-point k-mesh for the density of states): 4.3 min on 16 vCPUs (Intel Xeon)."]}}